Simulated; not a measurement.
{"formula": "Ta3NbGe2C2", "space_group": "P3m1", "property": "relaxed structure and formation energy", "method": {"name": "r²SCAN", "program": "dft", "known_error": "On alloys and other crystals with few anions or none in our tests, it missed measured formation enthalpies by 0.05 eV per atom and volumes by 1.5% on average. Its competing phases and elements may have used any of our builds. Put on one zero, their energies agreed within 0.13 meV per atom in nine of ten, but about one magnetic run in fifty ended in another state."}, "notes": ["A learned potential took the relaxation's first steps, and DFT finished it. No distortion of lower symmetry was looked for, except any that an order of spins or orbitals brings, so the crystal may be unstable against one.", "The values with spin–orbit coupling rest on a further run, with no atom moved. All the others leave it out.", "The hull is built from a list of measured and predicted phases of these elements, in the same method. Most of those were relaxed by a learned potential and then loosely by DFT, which in a few left the potential's cell as it was.", "In our tests the cohesive energies of 22 transition metals missed by 0.4 eV per atom on average, and a compound carries its elements' errors in proportion.", "The states at the Fermi level are averaged over about 0.1 eV.", "A label such as Ta1 counts that element's sites, in the structure's order.", "The formation energy is relative to bcc Ta, bcc Nb, diamond Ge and graphite.", "Our list of phases has no other structure of this formula, so none was compared."], "structure": {"cell": {"a": 3.258, "c": 12.349}, "sites": [["Ta", "1a", 0, 0, 0], ["Ta", "1a", 0, 0, 0.3119], ["Ta", "1b", "1/3", "2/3", 0.4986], ["Nb", "1b", "1/3", "2/3", 0.8124], ["Ge", "1a", 0, 0, 0.6555], ["Ge", "1b", "1/3", "2/3", 0.156], ["C", "1c", "2/3", "1/3", 0.4052], ["C", "1c", "2/3", "1/3", 0.908]], "relaxed_in": "r²SCAN", "before_relaxation": {"source": "a calculated one, made by putting other elements into a structure from the Materials Project or the Crystallography Open Database and relaxing it with the learned potential PET-OMat", "space_group": "P3m1", "cell": {"a": 3.222, "c": 12.768}, "sites": [["Ta", "1a", 0, 0, 0], ["Ta", "1a", 0, 0, 0.3124], ["Ta", "1b", "1/3", "2/3", 0.4983], ["Nb", "1b", "1/3", "2/3", 0.8137], ["Ge", "1a", 0, 0, 0.6561], ["Ge", "1b", "1/3", "2/3", 0.1564], ["C", "1c", "2/3", "1/3", 0.4054], ["C", "1c", "2/3", "1/3", 0.9102]]}}, "values": {"formation_energy_eV_per_atom": -0.552, "energy_above_hull_meV_per_atom": 18, "cohesive_energy_eV_per_atom": 7.21, "band_gap_eV": 0.0, "states_at_fermi_level_per_eV_per_atom": 0.3, "unenhanced_sommerfeld_coefficient_mJ_per_K2_per_mol_of_atoms": 0.7, "density_g_per_cm3": 11.77, "volume_Å3_per_atom": 14.19, "magnetic_order": "none", "formation_energy_with_spin_orbit_eV_per_atom": -0.552, "band_gap_with_spin_orbit_eV": 0.0, "states_at_fermi_level_with_spin_orbit_per_eV_per_atom": 0.29, "dimensions_of_bonding": 3, "is_polar": true, "nearest_neighbours_Å": {"Ta–C": 2.2, "Nb–C": 2.22, "Ta–Ge": 2.69}, "neighbours": {"Ta1": "3 C at 2.20 Å, 3 Ge at 2.69 Å, 3 Nb at 2.98 Å and 6 Ta at 3.26 Å", "Ta2 and Ta3": "3 C at 2.21 Å, 3 Ge at 2.69 to 2.70 Å and 9 Ta at 2.98 to 3.26 Å", "Nb": "3 C at 2.22 Å, 3 Ge at 2.70 Å, 3 Ta at 2.98 Å and 6 Nb at 3.26 Å", "Ge1": "3 Ta at 2.70 Å and 3 Nb at 2.70 Å", "Ge2": "6 Ta at 2.69 Å [trigonal prism]", "C1": "6 Ta at 2.21 Å [CTa₆ octahedron, angles 85 to 95°]", "C2": "3 Ta at 2.20 Å and 3 Nb at 2.22 Å [CTa₃Nb₃ octahedron, angles 85 to 96°]"}, "shortest_distances_of_other_pairs_Å": {"Ge–Ge": 3.26}, "lowest_mixture_of_other_formulas": [{"formula": "Ta6C5", "space_group": "P3_112", "share_of_atoms": 0.447, "formation_energy_eV_per_atom": -0.718, "structure_is_by_analogy": true}, {"formula": "NbGe2", "space_group": "P6_222", "share_of_atoms": 0.281, "formation_energy_eV_per_atom": -0.329, "structure_is_from": "the Materials Project"}, {"formula": "Ta3GeC", "space_group": "Cmcm", "share_of_atoms": 0.219, "formation_energy_eV_per_atom": -0.569, "structure_is_by_analogy": true}, {"formula": "Nb10Ge6C", "space_group": "P-31m", "share_of_atoms": 0.053, "formation_energy_eV_per_atom": -0.607, "structure_is_from": "the Materials Project"}], "energy_above_that_mixture_meV_per_atom": 18}, "notes_on_the_results": {"notes": ["Through its 3 C, Ta1 shares edges with 3 Nb, and corners with 6 Ta (Ta–C–Ta 96°) and 3 Nb. Through their 3 C, Ta2 and Ta3 each share edges with 3 Ta, and corners with 9 Ta (Ta–C–Ta 95 to 180°). Through its 3 C, Nb shares edges with 3 Ta, and corners with 3 Ta and 6 Nb (Nb–C–Nb 94°). That count leaves out Ge.", "No lower state came from starting with parallel spins.", "Its electrons could fill whole bands, but these overlap the next by at least 1.32 eV."]}, "run_times": {"relaxation_and_ground_state": ["The learned potential PET-MAD, first guess at the structure, which DFT may not use (8 atoms): 22 s on 4 vCPUs (AMD EPYC).", "r²SCAN single point, 5 runs (8 atoms): from 10 s (98 k-points, spin-polarised) to 32 s (900 k-points) on 4 vCPUs (Intel Xeon), summing to 93 s.", "r²SCAN relaxation (8 atoms, 432 k-points, 5 steps): 23 s on 4 vCPUs (Intel Xeon 6975P-C).", "r²SCAN single point with band energies (8 atoms, 576 k-points, bands at 230 k-points): 43 s on 4 vCPUs (Intel Xeon Platinum 8488C).", "r²SCAN single point with density of states (8 atoms, 225 k-points, 1,800-point k-mesh for the density of states): 13 s on 4 vCPUs (AMD EPYC 9R45).", "r²SCAN+SOC single point with density of states (8 atoms, 225 k-points, 1,800-point k-mesh for the density of states): 3 s on one H100 GPU.", "Together these used 13 vCPU-minutes and 3 s of an H100."]}}